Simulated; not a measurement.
{"formula": "CsTi(SO4)2", "space_group": "P-1", "property": "orbital make-up of the electronic states", "method": {"name": "r²SCAN+U (U = 1.4 eV on Ti), with Löwdin's projections of the states", "program": "our DFT code", "known_error": "In our tests on eleven compounds of Cr to Ni, VASP's U, which acts on other orbitals than our DFT code's, gave the d states 1 to 9 points more of the valence edge, in one made the lowest empty state another band's, and moved the d states' centre up by up to 0.4 eV and the anion's p down by up to 0.6 in the five where those were compared, while another choice of orbitals often changes a share by 10 to 60% of itself."}, "notes": ["Our DFT code projects the states on free atoms' orbitals, made orthogonal by Löwdin's method, and our own script averages over energy, so counts and shares are approximate.", "A shell's centre is the mean energy of the middle 80% of its filled states, over all its element's atoms, and its marks are the means around their 10% and 90% points. Its count includes its share of the bonds, so a formally empty shell has one too.", "What a shell has below the lowest energy that is counted, as in the 2s bands of N, O and F, is left out, so its count can be short.", "Energies are from the valence-band top, and states are counted down to −12 eV, or −17 for Cs 5p. A shell may have gaps between its marks, so its centre is a mean and needn't be a level. Weight in a distant band can pull a mark far out, and the centre too.", "The U lowers the filled states of the shell that it acts on and raises the empty ones, so these figures depend on its size.", "The shares of the highest filled and the lowest empty state are means over any states that are degenerate with them. Those within 0.3 eV can differ, since a flatter band nearby can outweigh that state.", "The rest of the states lies in shells that aren't named, such as most elements' outer s, or in no orbital, as between the atoms. Most metals' empty p shells aren't projected on, so their neighbours' counts and shares take in part of that weight.", "The empty d shell of Cs isn't projected on, so the other atoms' shares take in part of that weight.", "These states are calculated without spin–orbit coupling, which would split Cs 5p.", "The remaining notes are on the crystal's structure and ground state.", "r²SCAN+U can choose the wrong magnetic order, or give one to a crystal that really has none.", "A U can give moments to a compound with one d electron that really has none, as it does the metal SrVO₃, and VO₂, whose ions really pair.", "With a U, an order of the d orbitals can distort a crystal far more than it really does."], "caution": "The crystal's structure or ground state is in some doubt; see the notes after the results.", "values": {"filled_shells": {"Cs 5p": {"electrons_per_atom": 6.0, "centre_eV": -7.56, "lower_mark_eV": -8.1, "upper_mark_eV": -6.5}, "Ti 3d": {"electrons_per_atom": 2.1, "centre_eV": -3.36, "lower_mark_eV": -9.5, "upper_mark_eV": -0.1}, "S 3p": {"electrons_per_atom": 1.2, "centre_eV": -8.32, "lower_mark_eV": -9.2, "upper_mark_eV": -5.5}, "O 2p": {"electrons_per_atom": 4.9, "centre_eV": -5.02, "lower_mark_eV": -9.1, "upper_mark_eV": -2.6}}, "shares_within_0.3_eV_of_the_valence_band_top_percent": {"Ti 3d": 81, "O 2p": 15, "S 3p": 1, "the rest": 3}, "shares_within_0.3_eV_of_the_conduction_band_bottom_percent": {"Ti 3d": 87, "O 2p": 8, "S 3p": 2, "the rest": 3}, "shares_of_the_highest_filled_state_percent": {"Ti 3d": 78, "O 2p": 19, "the rest": 3}, "shares_of_the_lowest_empty_state_percent": {"Ti 3d": 88, "O 2p": 5, "S 3p": 2, "the rest": 4}, "other_spins_edge_below_the_valence_band_top_eV": 2.37, "other_spins_edge_above_the_conduction_band_bottom_eV": 0.63, "top_and_bottom_have_opposite_spins": false}, "structure": {"cell": {"a": 4.956, "b": 4.969, "c": 8.821, "alpha": 89.94, "beta": 89.53, "gamma": 60.67}, "sites": [["Cs", "1a", 0, 0, 0], ["Ti", "1b", 0, 0, 0.5], ["S", "2i", 0.3411, 0.3305, 0.3048], ["O", "2i", 0.0927, 0.2709, 0.365], ["O", "2i", 0.2945, 0.6268, 0.3669], ["O", "2i", 0.3304, 0.3393, 0.1404], ["O", "2i", 0.3541, 0.9235, 0.645]], "relaxed_in": "r²SCAN+U (U = 1.4 eV on Ti)", "starting_structure": "a calculated one, made by putting other elements into a structure from the Materials Project or the Crystallography Open Database and relaxing it with the learned potential PET-OMat"}, "ground_state": {"method": "r²SCAN+U", "program": "our DFT code", "energy_above_hull_meV_per_atom": 0, "magnetic_order": "ferromagnetic", "kind_of_order_is_decided_in_this_method": false}, "notes_on_the_results": {"notes": ["The highest energy at which Cs 5p holds most of the states is −7.11 eV, and the next band begins 1.15 eV above that.", "The remaining notes are on the crystal's structure and ground state.", "The crystal's relaxation began in space group P-3 with 12 atoms in the primitive cell, and didn't keep that symmetry.", "The magnetic order is undecided, since the lowest states are too close to rank with confidence.", "The electrons with a U may settle in several states, and this is the lowest that a search found in this cell."]}, "run_times": {"this_property": ["Our DFT code, r²SCAN+U single point with density of states (12 atoms, 108 k-points, 1,183-point k-mesh for the density of states, spin-polarised): 2.7 min on 16 vCPUs (Intel Xeon)."]}}